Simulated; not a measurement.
{"formula": "Tl2MgCr3F12", "space_group": "R-3m", "property": "orbital make-up of the electronic states", "method": {"name": "r²SCAN+U (U = 1 eV on Cr), with Löwdin's projections of the states", "program": "our DFT code", "known_error": "In our tests on eleven compounds of Cr to Ni, VASP's U, which acts on other orbitals than our DFT code's, gave the d states 1 to 9 points more of the valence edge, in one made the lowest empty state another band's, and moved the d states' centre up by up to 0.4 eV and the anion's p down by up to 0.6 in the five where those were compared, while another choice of orbitals often changes a share by 10 to 60% of itself."}, "notes": ["Our DFT code projects the states on free atoms' orbitals, made orthogonal by Löwdin's method, and our own script averages over energy, so counts and shares are approximate.", "A shell's centre is the mean energy of the middle 80% of its filled states, over all its element's atoms, and its marks are the means around their 10% and 90% points. Its count includes its share of the bonds, so a formally empty shell has one too.", "What a shell has below the lowest energy that is counted, as in the 2s bands of N, O and F, is left out, so its count can be short.", "Energies are from the Fermi level, and states are counted down to −12 eV, or −17 for Tl 6s. A shell may have gaps between its marks, so its centre is a mean and needn't be a level. Weight in a distant band can pull a mark far out, and the centre too.", "The U lowers the filled states of the shell that it acts on and raises the empty ones, so these figures depend on its size.", "Densities of states are of both spins, and are converged to about 5%, except beside narrow peaks and in dips. Those at the Fermi level are averaged over about 0.1 eV, so beside a steep edge they take in its tail.", "The rest of the states lies in shells that aren't named, such as most elements' outer s, or in no orbital, as between the atoms. Most metals' empty p shells aren't projected on, so their neighbours' counts and shares take in part of that weight.", "These states are calculated without spin–orbit coupling, which would split Tl 6p.", "The remaining notes are on the crystal's structure and ground state.", "r²SCAN+U can choose the wrong magnetic order, or give one to a crystal that really has none."], "caution": "The crystal's structure or ground state is in some doubt; see the notes after the results.", "values": {"filled_shells": {"Tl 6s": {"electrons_per_atom": 1.9, "centre_eV": -6.11, "lower_mark_eV": -8.3, "upper_mark_eV": -5.1}, "Tl 6p": {"electrons_per_atom": 0.3, "centre_eV": -6.73, "lower_mark_eV": -8.2, "upper_mark_eV": -3.9}, "Cr 3d": {"electrons_per_atom": 4.0, "centre_eV": -4.32, "lower_mark_eV": -8.2, "upper_mark_eV": -1.9}, "F 2p": {"electrons_per_atom": 5.7, "centre_eV": -6.91, "lower_mark_eV": -8.4, "upper_mark_eV": -5.7}}, "states_at_the_fermi_level_per_eV_per_atom": 0.24, "mean_states_per_eV_per_atom_in_ranges_from_the_fermi_level": {"−1.5 to 0 eV": 0.037, "−0.3 to 0 eV": 0.18, "0 to 0.3 eV": 0.11, "0 to 1.5 eV": 0.21}, "shares_at_the_fermi_level_percent": {"Cr 3d": 79, "F 2p": 11, "Tl 6p": 1, "the rest": 8}, "states_at_the_fermi_level_per_eV_per_atom_of_its_element": {"Tl 6s": 0.002, "Tl 6p": 0.016, "Cr 3d": 1.14, "F 2p": 0.041}}, "structure": {"cell": {"a": 7.395, "c": 17.624}, "sites": [["Tl", "6c", 0, 0, 0.3382], ["Mg", "3a", 0, 0, 0], ["Cr", "9d", 0.5, 0, 0.5], ["F", "18h", 0.1239, 0.8761, 0.1935], ["F", "18h", 0.1285, 0.8715, 0.9385]], "relaxed_in": "r²SCAN+U (U = 1 eV on Cr)", "starting_structure": "a calculated one from the Alexandria database"}, "ground_state": {"method": "r²SCAN+U", "program": "our DFT code", "energy_above_hull_meV_per_atom": 9, "magnetic_order": "ferromagnetic", "kind_of_order_is_decided_in_this_method": false}, "notes_on_the_results": {"notes": ["Within 1.5 eV of the Fermi level the density of states, per eV and atom and averaged over about 0.1 eV, is highest (0.52) at +1.40 eV. Unaveraged, it is under 0.002, as in a gap or a very light band, from about −2.32 to −0.17 eV.", "The remaining notes are on the crystal's structure and ground state.", "The lowest calculated mixture of competing phases rests on the fitted energy of Cr, with which that metal's compounds are usually off by 0.1 eV for each of its atoms, and seldom by over 0.3. Alloys and other metal-rich compounds of Cr are left out in r²SCAN+U, and one of them might lower the mixture.", "The magnetic order is undecided, since the lowest states are too close to rank with confidence.", "The electrons with a U may settle in several states, and this is the lowest that a search found in this cell.", "The ground state's Fermi level lies about 0.2 eV above a gap of about 2.2 eV, with 1 electron between them for every 18 atoms.", "The crystal comes out as a metal with its U, which suits insulators: a U favours moments, and an order of charges or orbitals that would open a gap can be missed."]}, "run_times": {"this_property": ["Our DFT code, r²SCAN+U single point with density of states (18 atoms, 6×6×6 k-mesh, 11×11×11 k-mesh for the density of states, spin-polarised): 1.9 min on 16 vCPUs (Intel Xeon)."]}}